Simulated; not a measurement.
{"series": "Adsorption of compounds of Al on bare rutile SnO₂(110), beyond DFT", "what_changes": "the ligands", "about": "These values are gathered from the members' own records, and the series may have further members that aren't given here. A pair of members is compared in the methods that have both. The methods disagree on it if two put it in opposite orders, each by more than any stated margin, and it's otherwise too close to tell if one is within that margin. Signs are counted likewise. A percentage is null where the mean size is within the margin. Agreement between methods doesn't show that they're right.", "quantities": [{"quantity": "adsorption energy, in eV", "methods_and_checks": ["Plane-wave PAW DFT, with one adsorbate in a periodic slab's cell. A learned potential proposed the poses, r²SCAN+rVV10 relaxed the best, and the other functionals took its lowest structure, which they relaxed again on metals and left as it was elsewhere, so another form may be lower in them. Each value is for the lowest structure found in which the adsorbate stays whole, counted from the clean slab and the free adsorbate, and is negative for binding. A member that reacted in every start, or in effect in its lowest structure, is missing. Reactions weren't searched for and no barrier was calculated, so a member with no remark on a lower product may be only metastable too. Members can also differ in their cell, as each one's coverage shows, and unlike surfaces in their slab's thickness and in how fully they're ended. The methods beyond DFT are single points on r²SCAN+rVV10's structures. The RPA takes the whole slab and PBEsol's orbitals, and rSE adds renormalised single excitations. A CCSD(T)-corrected value is RPA+rSE's on the slab, or failing that r²SCAN+rVV10's, plus CCSD(T)'s difference from it on a capped cluster."], "members": [{"member": "AlCl3", "note": "0.8 per nm²; Al bonded to the surface's O at 1.90 Å, with 2 Al–Cl bonds much stretched; counted from the monomer, though its vapour can be largely dimers; in r²SCAN+rVV10 its class is unchecked against measurements; its own record has a doubt; in RPA+rSE its class is unchecked against measurements", "RPA+rSE": -3.08, "RPA": -3.06, "r²SCAN+rVV10": -3.47, "rev-vdW-DF2": -2.95, "RPBE-D3": -2.68, "HSE06-D3": -3.59, "ωB97M-V": -3.63}, {"member": "AlMe3", "note": "0.8 per nm²; C partly bonded to the surface's Sn at 2.75 Å; counted from the monomer, though its vapour can be largely dimers; the search also met a lower product of a reaction, at -3.92 eV in r²SCAN+rVV10; that product may have a partly filled band, so its energy may depend more than usual on the coverage; in r²SCAN+rVV10 its class is unchecked against measurements; its own record has a doubt; in RPA+rSE its class is unchecked against measurements. ", "RPA+rSE": -1.01, "RPA": -0.95, "r²SCAN+rVV10": -1.3, "rev-vdW-DF2": -1.0, "RPBE-D3": -0.87, "HSE06-D3": -1.33, "ωB97M-V": -1.34}], "agreement": {"margin": 0.05, "all methods": {"on_each_member's_sign": {"agree": 2, "disagree": 0}, "on_each_pair's_order": {"agree": 1, "disagree": 0}}, "RPA against RPA+rSE": {"on_each_member's_sign": {"agree": 2, "disagree": 0}, "on_each_pair's_order": {"agree": 1, "disagree": 0}, "mean_difference": 0.04, "mean_absolute_difference_as_percent_of_the_mean_size": 2.0, "mean_absolute_difference_in_changes_between_members_as_percent_of_their_mean_size": 1.9}, "r²SCAN+rVV10 against RPA+rSE": {"on_each_member's_sign": {"agree": 2, "disagree": 0}, "on_each_pair's_order": {"agree": 1, "disagree": 0}, "mean_difference": -0.34, "mean_absolute_difference_as_percent_of_the_mean_size": 16.6, "mean_absolute_difference_in_changes_between_members_as_percent_of_their_mean_size": 4.8}, "rev-vdW-DF2 against RPA+rSE": {"on_each_member's_sign": {"agree": 2, "disagree": 0}, "on_each_pair's_order": {"agree": 1, "disagree": 0}, "mean_difference": 0.07, "mean_absolute_difference_as_percent_of_the_mean_size": 3.4, "mean_absolute_difference_in_changes_between_members_as_percent_of_their_mean_size": 5.8}, "RPBE-D3 against RPA+rSE": {"on_each_member's_sign": {"agree": 2, "disagree": 0}, "on_each_pair's_order": {"agree": 1, "disagree": 0}, "mean_difference": 0.27, "mean_absolute_difference_as_percent_of_the_mean_size": 13.2, "mean_absolute_difference_in_changes_between_members_as_percent_of_their_mean_size": 12.6}, "HSE06-D3 against RPA+rSE": {"on_each_member's_sign": {"agree": 2, "disagree": 0}, "on_each_pair's_order": {"agree": 1, "disagree": 0}, "mean_difference": -0.415, "mean_absolute_difference_as_percent_of_the_mean_size": 20.3, "mean_absolute_difference_in_changes_between_members_as_percent_of_their_mean_size": 9.2}, "ωB97M-V against RPA+rSE": {"on_each_member's_sign": {"agree": 2, "disagree": 0}, "on_each_pair's_order": {"agree": 1, "disagree": 0}, "mean_difference": -0.44, "mean_absolute_difference_as_percent_of_the_mean_size": 21.5, "mean_absolute_difference_in_changes_between_members_as_percent_of_their_mean_size": 10.6}}}]}